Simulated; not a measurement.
{"material": "amorphous SiO₂/largely crystalline HfO₂ with an oxide layer of 50% Po and 50% Y, at 3.6×10¹⁴ cations/cm²", "family": "thinner and thicker dipole layers between amorphous silica and largely crystalline hafnia", "design": {"dopant": "Y", "codopant": "Po", "share": 50, "cations": 4}, "added_cations_1e14_per_cm2": {"Po": 1.81, "Y": 1.81}, "method": "Learned potentials made this structure. NEP89 quenched the two films, and PET-MAD relaxed them, and then, with every mass set to 25 u, melted the middle of the stack at 5000 K, held it at 3200 K for 4.5 ps, cooled it to 1400 K in 9 ps and then to 100 K, and relaxed it. r²SCAN at 500 eV (PAW, Γ point, dipole correction) then relaxed it for up to 12 steps, towards 0.12 eV/Å. Atoms tagged 0 stayed where the potentials put them, and those tagged 2 moved as one body. The undoped stacks' and crystalline oxides' values were calculated beforehand in the DFT code, with the same PAW files. A threshold shift is the vacuum step of a blank, which is the same stack with a layer of HfO₂, less this stack's. The blank's layer has as many cations as this one. What HSE06 adds to the blank is taken from a blank with eight. No cell was tested for whether bonds still join the silica to the hafnia.", "check_against_measurements": "At this dose the method failed its check. With La, Al and Y, mean shifts from the blank were 0.165 V off, where predicting no shift gives 0.166, though the three came out in the measured order. From the stack with no layer, which wasn't the check's zero, they were 0.05 V off. The measured values were interpolated or scaled from other doses, and the other elements and quantities are unchecked at this one. No measured shift was compared for Po. Measured with Y alone, in other stacks: −0.14 V for 0.1 nm of its oxide, and −0.22 V for 0.7 nm (Zheng et al., IEEE Transactions on Electron Devices, 2022).", "limits": "There is no silicon channel, gate metal or fixed charge, and the layer was put at the interface by hand. The potentials have no explicit long-range electrostatics. PET-MAD's energies favour large dipoles more than r²SCAN's do, so it probably exaggerates differences between layers. The slab's free faces can set its gap. The melt's height is fixed by an assumed volume for each oxide, which the added thickness mostly repeats.", "note": "This is one small glass. Its step scatters from glass to glass by 0.6 to 1.2 V, depending on the layer, so only the mean of many is a prediction. A state's shares are as the DFT code divides it among the atoms, and another division would give other shares.", "zero_of_the_shifts": "The blank only adds HfO₂ to HfO₂, which should shift nothing, yet its vacuum step lies 0.21 ± 0.05 V from that of the stack with no layer, for an unknown cause. So the zero of these shifts is unsure by about that much, and those from the blank were mostly more negative than the measured ones.", "threshold_shift_of_all_cells_V": {"mean": -0.517, "standard_error": 0.073, "cells": 127, "mean_from_the_stack_with_no_layer": -0.297}, "r2SCAN": {"vacuum_step_hafnia_less_silica_eV": -1.088, "slab_gap_eV": 3.244, "highest_filled_state_shares": {"O": 0.94, "Si": 0.0, "Hf": 0.05, "Po": 0.0, "Y": 0.0}, "lowest_empty_state_shares": {"O": 0.47, "Si": 0.04, "Hf": 0.0, "Po": 0.47, "Y": 0.01}, "threshold_shift_V": -0.134, "largest_force_left_eV_per_angstrom": 0.095, "dopants": {"Po": {"effective_coordination_number": 3.79, "oxygen_bond_angstrom": 2.106, "share_of_its_oxygens_on_Si": 0.71, "share_of_its_oxygens_on_Hf": 0.14}, "Y": {"effective_coordination_number": 4.66, "oxygen_bond_angstrom": 2.236, "share_of_its_oxygens_on_Si": 0.62, "share_of_its_oxygens_on_Hf": 0.62}}, "Si_O_Si_bridges": 40, "oxygens_on_one_Si": 16, "O_O_bonds": 0}, "structure_from_the_learned_potentials": {"cell_angstrom": [10.5, 10.5, 28.0], "elements": "O O Si O Si O Si O O O O Si O Si O O Si O O O O O O Si O O O O Si O O O Si Si Si O O Si O O Si O Si O O Si Si O O Si O Si Si O Si Si O O O O O O O O O O O Si O O Si Si Hf O O Hf O Hf Hf O O O O O O Hf O Hf O O O O O Hf Hf O Hf Hf O O Hf Hf O O Hf Hf Hf O O Hf O Hf O O O O O O Hf Hf O O O Hf O Hf O O O O O O O O O O O O Hf O O O Hf Hf O Po O O O Y O O O Y Po", "tags": "11100011000100101010111111001111011110100100110001010000101110011011010122222211221222221121222212211121121121211122221212121121112111112112112111111111111", "positions_angstrom": [[6.804, 3.037, 10.484], [1.972, 5.64, 11.774], [1.907, 7.253, 11.289], [10.055, 2.446, 9.021], [4.059, 4.326, 6.07], [10.076, 6.903, 7.862], [6.986, 5.591, 13.368], [8.1, 1.689, 12.408], [9.13, 8.247, 5.984], [6.52, 6.773, 7.825], [8.006, 0.011, 5.916], [4.521, 8.964, 10.905], [5.602, 4.932, 6.005], [1.937, 6.441, 5.763], [1.256, 7.426, 9.814], [5.473, 0.71, 6.653], [8.227, 6.634, 10.957], [7.048, 4.171, 8.057], [9.74, 6.109, 11.187], [9.766, 10.467, 7.769], [9.054, 0.468, 10.267], [5.559, 8.229, 9.914], [3.927, 10.334, 10.194], [3.24, 1.156, 9.561], [4.871, 4.802, 9.665], [1.056, 7.969, 12.47], [3.003, 5.303, 5.225], [2.064, 6.485, 7.388], [9.141, 0.513, 11.878], [7.76, 4.278, 12.68], [1.958, 3.934, 9.418], [7.605, 6.927, 12.486], [3.913, 1.186, 6.497], [9.551, 2.772, 15.575], [6.46, 4.351, 9.597], [5.166, 9.318, 12.366], [7.688, 5.804, 14.805], [9.46, 9.825, 6.279], [7.247, 5.541, 10.319], [7.665, 1.368, 8.11], [1.809, 9.397, 6.02], [8.107, 7.823, 9.856], [6.841, 5.403, 7.002], [6.835, 9.361, 8.029], [8.539, 9.622, 12.391], [0.871, 2.804, 9.941], [6.793, 7.977, 8.884], [0.389, 10.054, 5.495], [3.007, 0.001, 5.787], [4.828, 8.966, 13.955], [3.948, 2.685, 5.778], [3.576, 3.952, 9.084], [1.074, 7.456, 8.223], [0.328, 6.162, 5.458], [9.141, 1.09, 8.785], [9.542, 6.713, 6.336], [10.275, 2.509, 14.175], [3.537, 4.511, 7.551], [1.104, 0.333, 14.893], [5.707, 2.596, 12.899], [0.217, 3.367, 11.313], [3.166, 1.264, 7.942], [1.465, 8.93, 7.583], [4.072, 2.538, 9.804], [3.374, 7.864, 11.141], [2.218, 7.992, 5.258], [0.155, 0.729, 12.433], [7.082, 2.902, 12.074], [8.254, 5.712, 6.222], [1.731, 1.416, 10.111], [6.946, 0.243, 7.159], [0.955, 1.439, 13.693], [9.803, 8.882, 22.338], [2.8, 2.384, 20.769], [8.048, 4.788, 22.765], [8.052, 0.974, 21.25], [9.798, 2.387, 20.766], [4.55, 0.974, 21.253], [4.347, 4.834, 16.978], [8.09, 1.211, 19.195], [2.8, 7.632, 20.753], [1.051, 10.026, 22.77], [10.209, 9.522, 17.948], [8.054, 10.031, 22.771], [9.802, 5.105, 20.95], [6.302, 8.883, 22.342], [6.3, 10.359, 20.96], [1.053, 6.22, 21.233], [4.839, 3.52, 18.359], [7.926, 3.556, 18.068], [4.548, 10.03, 22.775], [9.769, 8.027, 14.639], [9.806, 7.633, 20.75], [2.802, 3.638, 22.351], [6.301, 3.641, 22.346], [8.049, 2.345, 22.722], [2.988, 2.296, 18.575], [9.8, 3.639, 22.348], [9.803, 10.359, 20.954], [2.88, 6.347, 16.947], [6.207, 9.556, 16.488], [8.099, 8.652, 14.001], [4.553, 2.343, 22.726], [2.506, 3.914, 17.38], [6.27, 7.212, 18.617], [1.051, 0.973, 21.248], [9.692, 2.477, 18.686], [1.047, 6.797, 18.853], [1.051, 7.584, 22.709], [1.108, 0.178, 16.957], [1.052, 4.782, 22.766], [9.6, 7.814, 18.527], [4.891, 10.327, 14.875], [4.9, 8.562, 17.793], [6.301, 5.106, 20.945], [8.054, 7.59, 22.704], [6.296, 2.385, 20.766], [2.803, 5.103, 20.952], [2.98, 7.73, 18.393], [8.052, 6.223, 21.231], [9.643, 6.436, 17.056], [4.553, 4.787, 22.767], [8.068, 6.442, 19.164], [2.801, 8.881, 22.341], [1.033, 1.364, 18.998], [8.14, 5.091, 16.631], [1.047, 2.34, 22.723], [2.8, 1.176, 17.056], [7.629, 10.275, 15.104], [6.186, 0.998, 17.013], [6.303, 7.636, 20.752], [5.424, 5.446, 13.194], [4.47, 6.335, 19.112], [6.122, 8.201, 14.691], [0.234, 4.137, 18.655], [10.05, 4.243, 16.067], [4.555, 7.589, 22.704], [2.164, 8.996, 17.181], [6.36, 2.162, 18.64], [2.801, 10.357, 20.957], [7.551, 8.498, 17.622], [4.594, 1.156, 19.212], [4.552, 6.222, 21.231], [0.97, 5.29, 17.263], [9.995, 1.725, 16.748], [1.418, 7.939, 14.529], [2.231, 2.382, 13.359], [4.704, 3.68, 15.399], [7.957, 3.05, 15.456], [6.27, 1.696, 14.895], [1.343, 5.883, 14.588], [3.54, 8.037, 14.041], [6.234, 5.776, 17.145], [3.931, 3.888, 13.401], [0.196, 4.94, 12.641]]}, "structure_after_r2SCAN": {"cell_angstrom": [10.5, 10.5, 28.0], "elements": "O O Si O Si O Si O O O O Si O Si O O Si O O O O O O Si O O O O Si O O O Si Si Si O O Si O O Si O Si O O Si Si O O Si O Si Si O Si Si O O O O O O O O O O O Si O O Si Si Hf O O Hf O Hf Hf O O O O O O Hf O Hf O O O O O Hf Hf O Hf Hf O O Hf Hf O O Hf Hf Hf O O Hf O Hf O O O O O O Hf Hf O O O Hf O Hf O O O O O O O O O O O O Hf O O O Hf Hf O Po O O O Y O O O Y Po", "tags": "11100011000100101010111111001111011110100100110001010000101110011011010122222211221222221121222212211121121121211122221212121121112111112112112111111111111", "positions_angstrom": [[6.79, 3.046, 10.419], [1.926, 5.665, 11.88], [1.852, 7.254, 11.301], [10.055, 2.446, 9.021], [4.059, 4.326, 6.07], [10.076, 6.903, 7.862], [6.81, 5.64, 13.244], [7.928, 1.687, 12.373], [9.13, 8.247, 5.984], [6.52, 6.773, 7.825], [8.006, 0.011, 5.916], [4.471, 8.935, 10.854], [5.602, 4.932, 6.005], [1.937, 6.441, 5.763], [1.217, 7.369, 9.811], [5.473, 0.71, 6.653], [8.19, 6.673, 10.946], [7.048, 4.171, 8.057], [9.676, 6.16, 11.291], [9.766, 10.467, 7.769], [8.954, 0.453, 10.239], [5.542, 8.209, 9.897], [3.892, 10.319, 10.16], [3.223, 1.16, 9.557], [4.858, 4.815, 9.664], [0.964, 8.047, 12.397], [3.003, 5.303, 5.225], [2.064, 6.485, 7.388], [8.978, 0.52, 11.843], [7.618, 4.312, 12.633], [1.967, 3.957, 9.444], [7.459, 6.983, 12.41], [3.913, 1.186, 6.497], [9.209, 2.867, 15.404], [6.449, 4.375, 9.575], [5.072, 9.296, 12.328], [7.44, 5.927, 14.696], [9.46, 9.825, 6.279], [7.252, 5.564, 10.272], [7.665, 1.368, 8.11], [1.809, 9.397, 6.02], [8.115, 7.852, 9.837], [6.841, 5.403, 7.002], [6.835, 9.361, 8.029], [8.382, 9.633, 12.363], [0.856, 2.828, 9.944], [6.793, 7.977, 8.884], [0.389, 10.054, 5.495], [3.007, 0.001, 5.787], [4.611, 8.965, 13.884], [3.948, 2.685, 5.778], [3.573, 3.957, 9.084], [1.074, 7.456, 8.223], [0.328, 6.162, 5.458], [9.141, 1.09, 8.785], [9.542, 6.713, 6.336], [10.019, 2.601, 14.047], [3.537, 4.511, 7.551], [0.871, 0.427, 14.772], [5.524, 2.662, 12.742], [0.151, 3.44, 11.257], [3.166, 1.264, 7.942], [1.465, 8.93, 7.583], [4.064, 2.541, 9.802], [3.326, 7.836, 11.085], [2.218, 7.992, 5.258], [-0.006, 0.794, 12.345], [6.96, 2.929, 12.018], [8.254, 5.712, 6.222], [1.727, 1.444, 10.123], [6.946, 0.243, 7.159], [0.734, 1.55, 13.602], [9.414, 8.98, 22.141], [2.41, 2.482, 20.572], [7.659, 4.886, 22.567], [7.663, 1.072, 21.052], [9.409, 2.484, 20.569], [4.161, 1.072, 21.055], [3.985, 4.935, 16.756], [7.707, 1.305, 19.0], [2.411, 7.73, 20.555], [0.662, 10.124, 22.573], [9.862, 9.616, 17.814], [7.665, 10.128, 22.573], [9.413, 5.203, 20.753], [5.913, 8.981, 22.145], [5.911, 10.457, 20.763], [0.664, 6.318, 21.035], [4.477, 3.628, 18.138], [7.561, 3.641, 17.895], [4.159, 10.128, 22.578], [9.591, 8.245, 14.622], [9.417, 7.73, 20.553], [2.413, 3.736, 22.153], [5.912, 3.739, 22.148], [7.66, 2.442, 22.524], [2.623, 2.428, 18.389], [9.411, 3.737, 22.151], [9.414, 10.457, 20.757], [2.55, 6.475, 16.749], [5.889, 9.654, 16.397], [7.867, 8.692, 13.969], [4.164, 2.44, 22.529], [2.152, 4.029, 17.165], [5.888, 7.282, 18.438], [0.662, 1.071, 21.051], [9.323, 2.568, 18.507], [0.693, 6.893, 18.655], [0.662, 7.682, 22.511], [0.754, 0.282, 16.833], [0.663, 4.88, 22.569], [9.224, 7.913, 18.358], [4.598, 10.36, 14.744], [4.545, 8.669, 17.637], [5.912, 5.204, 20.747], [7.665, 7.688, 22.506], [5.908, 2.483, 20.568], [2.414, 5.201, 20.755], [2.61, 7.824, 18.213], [7.663, 6.321, 21.033], [9.296, 6.549, 16.881], [4.164, 4.885, 22.569], [7.686, 6.484, 18.949], [2.412, 8.979, 22.143], [0.661, 1.455, 18.807], [7.803, 5.207, 16.544], [0.658, 2.437, 22.526], [2.454, 1.265, 16.91], [7.337, 10.348, 14.984], [5.834, 1.106, 16.842], [5.914, 7.734, 20.554], [5.262, 5.513, 12.973], [4.083, 6.431, 18.92], [5.875, 8.239, 14.683], [-0.138, 4.23, 18.424], [9.686, 4.347, 15.874], [4.166, 7.687, 22.506], [1.792, 9.069, 16.956], [5.983, 2.27, 18.461], [2.412, 10.455, 20.759], [7.222, 8.588, 17.507], [4.215, 1.274, 19.019], [4.163, 6.32, 21.034], [0.624, 5.405, 17.041], [9.648, 1.815, 16.571], [1.208, 8.065, 14.464], [1.971, 2.551, 13.265], [4.369, 3.822, 15.171], [7.618, 3.104, 15.269], [5.98, 1.711, 14.727], [0.987, 6.013, 14.595], [3.32, 8.049, 13.953], [5.866, 5.867, 16.957], [3.746, 3.99, 13.139], [0.108, 4.92, 12.656]]}, "run_times": ["melt and quench of 2 cells with the learned potential PET-MAD, 64 runs (155 atoms): 2,011 to 4,575 s each on 4 vCPUs (AMD EPYC, Intel Xeon).", "r²SCAN relaxation, 128 runs (155 atoms): 317 to 1,698 s each on 16 vCPUs (AMD EPYC, Intel Xeon).", "HSE06 single point, 4 runs (155 atoms): 602 to 861 s each on 16 vCPUs (AMD EPYC)."]}